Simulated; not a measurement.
{"formula": "Mg5MnSb4", "space_group": "P3m1", "property": "magnetocrystalline anisotropy and orbital moments", "method": {"name": "r²SCAN with spin–orbit coupling, in the projected form, by second variation", "program": "dft", "known_error": "On insulators with first-row d³ or high-spin d⁵ ions in our tests, it missed the measured anisotropy by up to 0.35 meV per magnetic atom. On eight of those in the DFT code, second variation missed by up to 0.13 meV, which was half of that crystal's measured value, and gave the wrong sign for one with a tiny anisotropy. r²SCAN has no unique form for spins that can tilt. On 60 random magnets with small cells, in the DFT code but with older PAW data and coarser k-meshes, the spin–orbit part in its multicollinear form, which we trust less, differed from the projected form's by a median of 21%, and had the other sign for 6. In the projected form, second variation came within 10% of self-consistent runs for 56 of the 58 of those that had both."}, "notes": ["These values belong to the calculated collinear order, which may well not be the real one, and another order would have others.", "The anisotropy is for 0 K, and includes the dipolar energy. We haven't tested the orbital moments against measurements.", "The remaining notes are on the crystal's structure and ground state.", "A non-collinear magnetic order, of which none was calculated, may be lower.", "Without a U, the gap in r²SCAN+rVV10 of a compound with moments on an open d shell can be several times too narrow.", "With spin–orbit coupling a gap in r²SCAN+rVV10 is usually too narrow, so it needn't be nearer the real one than the gap without.", "r²SCAN+rVV10 can choose the wrong magnetic order, or give one to a crystal that really has none."], "caution": "The crystal's structure or ground state is in some doubt; see the notes after the results.", "structure": {"cell": {"a": 4.518, "c": 14.376}, "sites": [["Mg", "1a", 0, 0, 0], ["Mg", "1a", 0, 0, 0.4973], ["Mg", "1b", "1/3", "2/3", 0.1856], ["Mg", "1b", "1/3", "2/3", 0.6814], ["Mg", "1c", "2/3", "1/3", 0.8667], ["Mn", "1c", "2/3", "1/3", 0.3681], ["Sb", "1a", 0, 0, 0.2998], ["Sb", "1a", 0, 0, 0.796], ["Sb", "1c", "2/3", "1/3", 0.0708], ["Sb", "1c", "2/3", "1/3", 0.5664]], "relaxed_in": "r²SCAN+rVV10", "starting_structure": "a calculated one from the Alexandria database"}, "values": {"anisotropy_constant_MJ_per_m3": 0.051, "anisotropy_energy_meV_per_magnetic_atom": 0.081, "easy_axis": "a", "hard_axis": "[0.50 1 −0.52]", "direction_is_clear_of_the_known_error": false, "orbital_moments_μB": {"spins along a": {"Mn": 0.031}, "spins along [0.50 1 0.14]": {"Mn": 0.026}}}, "ground_state": {"method": "r²SCAN+rVV10", "program": "dft", "energy_above_hull_meV_per_atom": 27, "magnetic_order": "antiferromagnetic"}, "notes_on_the_results": {"notes": ["In the calculated order, spins are opposed in 2/3 of the Mn–Mn pairs at 4.52 Å. The real crystal's pattern can be another.", "Spin–orbit coupling is added to the collinear state by second variation. In r²SCAN the spin moments within atomic spheres are Mn ±4.28 μB. Without spin–orbit coupling, and on a rough k-mesh, the gap is about 0.7 eV.", "The easiest direction comes out as a. Spins along [0.50 1 0.14] cost 0.081 meV per magnetic atom more, and along [0.50 1 −0.52], the hardest, 0.239. The barrier between the first two is K = 0.051 MJ/m³, to within about 0.002 from the k-points and their smearing. In our tests on insulators semilocal functionals have missed by as much as this K, so which direction is easiest is in some doubt. The order has less symmetry than the crystal, and this is for the domain whose spins are reversed by the shortest step along [110] and kept by that along a.", "In meV per magnetic atom, the energy along [0.50 1 0.14] less that along a is made of +0.033 from spin–orbit coupling in second variation and +0.048 from the dipolar fields between the atoms (without a sample's shape). Half the change in each element's spin–orbit energy is Mg +0.001, Mn +0.030, Sb +0.005. That splits what two elements cause together equally between them, and would add up to the first part if second order were exact.", "Orbital moments are means over a site's atoms, projected on orthogonalised (Löwdin) atomic orbitals, in second variation, and positive where parallel to the atom's spin.", "The dipolar part is summed over the spin density of the run without spin–orbit coupling. It leaves out each atom's field on itself, taking an atom to be all the points that lie nearest to it.", "In its projected form, r²SCAN sees the spin density only along the direction that is being tested, so a tilt of the spins away from that direction has no exchange field.", "The finest k-mesh has 288 points, with a smearing of 0.05 eV. The directions are compared by their free energies at that smearing. The PAW data and the cutoff, of 528 eV, are the defaults of the DFT code.", "The remaining notes are on the crystal's structure and ground state.", "In its magnetic order, a distortion shifts atoms by up to 0.02 Å, which is averaged out in the structure that is given."]}, "run_times": {"this_property": ["r²SCAN single point (20 atoms, 36 k-points, spin-polarised): 34 s on 8 vCPUs (Intel Xeon).", "NumPy and SciPy, dipolar sum over the spin density: 14 s on 8 vCPUs (Intel Xeon).", "r²SCAN single point with force-theorem magnetic anisotropy, continued from the converged state, 2 runs (20 atoms, 36 k-points, spin-polarised): 1.9 min and 10 min (288-point k-mesh for the non-self-consistent bands) on 8 vCPUs (Intel Xeon).", "Together these used 1.7 vCPU-hours."]}}